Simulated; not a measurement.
{"formula": "BaAu3Ge", "space_group": "P4/nmm", "property": "surface energy and work function", "of": {"face": "(1 0 0)", "termination": "half a plane of BaAuGe, with 2 Au at 1.63 Å beneath it as cut"}, "method": {"name": "r²SCAN on a slab", "program": "dft", "known_error": "In our r²SCAN tests, work functions were 0.2 eV too low on average and up to 0.7 (37 faces of 16 crystals), and five elements' mean surface energies within 21% of measurement; compounds' are untested."}, "notes": ["The surface stress is rough: in our test on one face of a metal, it went from 0.8 to 1.9 N/m with the mesh and the thickness.", "The cut leaves half of one plane on each side, and a face that ends in a whole plane can have very different values.", "The cut breaks 16.7 Ba–Au (3.41 to 3.59 Å), 11.1 Au–Au (2.92 to 3.27 Å), 8.3 Au–Ge (2.59 to 2.96 Å) and 5.6 Ba–Ge (3.63 Å) bonds per nm², for the two new faces together.", "The slab is bare and stoichiometric. A learned potential (PET-OMat) chose its cut and starting positions, from which r²SCAN relaxed it. A reconstruction may have been missed, and no other thickness was tried.", "The values leave out spin–orbit coupling."], "structure": {"origin_choice": 2, "cell": {"a": 6.538, "c": 5.498}, "sites": [["Ba", "2a", 0.75, 0.25, 0], ["Au", "2c", 0.25, 0.25, 0.1764], ["Au", "4e", 0, 0, 0.5], ["Ge", "2c", 0.25, 0.25, 0.7145]], "relaxed_in": "r²SCAN", "starting_structure": "a calculated one from the Materials Cloud three-dimensional crystals database, as copied in the data set Massive Atomic Diversity", "slab": {"atoms": 40, "thickness_A": 13.1, "surface_cell": {"a": 6.54, "b": 10.99, "gamma": 90.0}}}, "values": {"surface_energy_J_per_m2": 0.63, "work_function_eV": 3.27, "tensile_surface_stress_averaged_over_directions_N_per_m": 0.4, "outer_atoms_move_out_from_slab_middle_A": {"Ba": -0.12, "Ge": -0.01, "Au": -0.33}}, "ground_state": {"method": "r²SCAN", "program": "dft", "energy_above_hull_meV_per_atom": 0, "magnetic_order": "none"}, "notes_on_the_results": {"notes": ["Another cut of this face gives 0.64 J/m², as the mean of its two sides.", "Another cut of this face gives 0.6 J/m²."]}, "run_times": {"this_property": ["The learned potential PET-OMat, first guess at the structure, which DFT may not use (10 atoms): 8 s on 4 vCPUs (AMD EPYC).", "The learned potential PET-OMat, screening and relaxations of candidate slabs, 3 runs (at most 112 atoms): from 66 s (1 face) to 4.8 min (12 faces) on 16 vCPUs (AMD EPYC), summing to 7.1 min.", "r²SCAN relaxation in a fixed cell, 6 runs (cell with vacuum): from 45 s (30 atoms, 36 k-points, 5 steps) to 1.9 min (40 atoms, 24 k-points, 5 steps) on 16 vCPUs (Intel Xeon), summing to 6.9 min.", "r²SCAN single point, 10 runs: from 12 s (10 atoms, 972 k-points) to 2.1 min (40 atoms, 45 k-points, cell with vacuum) on 16 vCPUs (Intel Xeon), summing to 11 min.", "Together these used 6.6 vCPU-hours.", "These runs were for 6 cuts of its faces together."]}}